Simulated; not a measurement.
{"series": "GaN with 4 X on cation sites and 4 Ti on cation sites, in a cell of 48 formula units, as a film at -2% strain", "what_changes": "the element X", "about": "These values are gathered from the members' own records, and the series may have further members that aren't given here. A pair of members is compared in the methods that have both. The methods disagree on it if two put it in opposite orders, each by more than any stated margin, and it's otherwise too close to tell if one is within that margin. Signs are counted likewise. A percentage is null where the mean size is within the margin. Agreement between methods doesn't show that they're right.", "quantities": [{"quantity": "the wurtzite phase's gap, in eV", "methods_and_checks": ["DFT, from structures that the learned potential PET-MAD proposed. Each semilocal functional has its own relaxations, and any other method is a single point on those of r²SCAN+rVV10. A film is a bulk cell, strained from its own composition's stress-free wurtzite phase. The gap counts a defect's level. The nearest checks against measurements follow. The HSE06 gap, against AlScN, AlBN, AlYN and ZnMgO films: 12% off on 13 values (mark 10%); the changes are 39% off; 7 of 8 go the right way. This missed our marks."], "members": [{"member": "Mg", "r²SCAN+rVV10": 1.97, "r²SCAN": 1.99, "PBEsol": 1.68, "LDA": 1.64, "HSE06": 2.86}, {"member": "Ca", "r²SCAN+rVV10": 2.01, "r²SCAN": 2.01, "PBEsol": 1.72, "LDA": 1.69, "HSE06": 2.94}, {"member": "Zn", "r²SCAN+rVV10": 1.75, "r²SCAN": 1.77, "PBEsol": 1.47, "LDA": 1.41, "HSE06": 2.65}], "agreement": {"margin": 0.03, "all methods": {"on_each_member's_sign": {"agree": 3, "disagree": 0}, "on_each_pair's_order": {"agree": 2, "disagree": 0, "too_close_to_tell": 1}}, "r²SCAN against r²SCAN+rVV10": {"on_each_member's_sign": {"agree": 3, "disagree": 0}, "on_each_pair's_order": {"agree": 2, "disagree": 0, "too_close_to_tell": 1}, "mean_difference": 0.0133, "mean_absolute_difference_as_percent_of_the_mean_size": 0.7, "mean_absolute_difference_in_changes_between_members_as_percent_of_their_mean_size": 7.7}, "PBEsol against r²SCAN+rVV10": {"on_each_member's_sign": {"agree": 3, "disagree": 0}, "on_each_pair's_order": {"agree": 3, "disagree": 0}, "mean_difference": -0.287, "mean_absolute_difference_as_percent_of_the_mean_size": 15.0, "mean_absolute_difference_in_changes_between_members_as_percent_of_their_mean_size": 3.8}, "LDA against r²SCAN+rVV10": {"on_each_member's_sign": {"agree": 3, "disagree": 0}, "on_each_pair's_order": {"agree": 3, "disagree": 0}, "mean_difference": -0.33, "mean_absolute_difference_as_percent_of_the_mean_size": 17.3, "mean_absolute_difference_in_changes_between_members_as_percent_of_their_mean_size": 7.7}, "HSE06 against r²SCAN+rVV10": {"on_each_member's_sign": {"agree": 3, "disagree": 0}, "on_each_pair's_order": {"agree": 3, "disagree": 0}, "mean_difference": 0.907, "mean_absolute_difference_as_percent_of_the_mean_size": 47.5, "mean_absolute_difference_in_changes_between_members_as_percent_of_their_mean_size": 15.4}}}, {"quantity": "the barrier to uniform reversal by the layered hexagonal structure, in meV per formula unit", "methods_and_checks": ["DFT, from structures that the learned potential PET-MAD proposed. Each semilocal functional has its own relaxations, and any other method is a single point on those of r²SCAN+rVV10. A film is a bulk cell, strained from its own composition's stress-free wurtzite phase. A barrier is its top over the starting state, so it leaves out the larger climb from any lower structure on the way. Barriers have no measured values. The nearest checks against measurements follow, for r²SCAN+rVV10. The steepest slope of a uniform reversal's energy against its polarisation, in stress-free cells, against alloy films' coercive fields: 4.0 times as large on 9 values (mark 50%). This missed our marks. In clamped AlScN it's 6 times. Films switch by nuclei and moving walls. That slope's relative changes, against those of coercive fields: the changes are 39% off; 12 of 14 go the right way. This met our marks."], "members": [{"member": "Mg", "r²SCAN+rVV10": 574.2, "r²SCAN": 563.0, "PBEsol": 545.7, "LDA": 573.0, "HSE06": 571.7}, {"member": "Ca", "r²SCAN+rVV10": 567.9, "r²SCAN": 555.3, "PBEsol": 534.0, "LDA": 560.9, "HSE06": 567.5}, {"member": "Zn", "r²SCAN+rVV10": 579.0, "r²SCAN": 566.7, "PBEsol": 547.9, "LDA": 577.3, "HSE06": 578.3}], "agreement": {"margin": 2.0, "all methods": {"on_each_member's_sign": {"agree": 3, "disagree": 0}, "on_each_pair's_order": {"agree": 3, "disagree": 0}}, "r²SCAN against r²SCAN+rVV10": {"on_each_member's_sign": {"agree": 3, "disagree": 0}, "on_each_pair's_order": {"agree": 3, "disagree": 0}, "mean_difference": -12.0, "mean_absolute_difference_as_percent_of_the_mean_size": 2.1, "mean_absolute_difference_in_changes_between_members_as_percent_of_their_mean_size": 12.6}, "PBEsol against r²SCAN+rVV10": {"on_each_member's_sign": {"agree": 3, "disagree": 0}, "on_each_pair's_order": {"agree": 3, "disagree": 0}, "mean_difference": -31.2, "mean_absolute_difference_as_percent_of_the_mean_size": 5.4, "mean_absolute_difference_in_changes_between_members_as_percent_of_their_mean_size": 48.6}, "LDA against r²SCAN+rVV10": {"on_each_member's_sign": {"agree": 3, "disagree": 0}, "on_each_pair's_order": {"agree": 3, "disagree": 0}, "mean_difference": -3.3, "mean_absolute_difference_as_percent_of_the_mean_size": 0.6, "mean_absolute_difference_in_changes_between_members_as_percent_of_their_mean_size": 52.3}, "HSE06 against r²SCAN+rVV10": {"on_each_member's_sign": {"agree": 3, "disagree": 0}, "on_each_pair's_order": {"agree": 3, "disagree": 0}, "mean_difference": -1.2, "mean_absolute_difference_as_percent_of_the_mean_size": 0.2, "mean_absolute_difference_in_changes_between_members_as_percent_of_their_mean_size": 18.9}}}, {"quantity": "the barrier on the lowest free path found, in meV per formula unit", "methods_and_checks": ["DFT, from structures that the learned potential PET-MAD proposed. Each semilocal functional has its own relaxations, and any other method is a single point on those of r²SCAN+rVV10. A film is a bulk cell, strained from its own composition's stress-free wurtzite phase. A barrier is its top over the starting state, so it leaves out the larger climb from any lower structure on the way. On a free path the rows of atoms needn't reverse in step, so its barrier depends on the cell's size. The main method is r²SCAN+rVV10. The other methods have only the saddle that is highest in the main one. Barriers have no measured values. The nearest checks against measurements follow, for r²SCAN+rVV10. The steepest slope of a uniform reversal's energy against its polarisation, in stress-free cells, against alloy films' coercive fields: 4.0 times as large on 9 values (mark 50%). This missed our marks. In clamped AlScN it's 6 times. Films switch by nuclei and moving walls. That slope's relative changes, against those of coercive fields: the changes are 39% off; 12 of 14 go the right way. This met our marks."], "members": [{"member": "Mg", "r²SCAN+rVV10": 114.4, "r²SCAN": 107.9, "PBEsol": 106.6, "LDA": 113.9, "HSE06": 104.9}, {"member": "Ca", "r²SCAN+rVV10": 102.3, "r²SCAN": 97.0, "PBEsol": 95.0, "LDA": 101.4, "HSE06": 94.9}, {"member": "Zn", "r²SCAN+rVV10": 116.3, "r²SCAN": 109.3, "PBEsol": 108.4, "LDA": 116.3, "HSE06": 106.1}], "agreement": {"margin": 2.0, "all methods": {"on_each_member's_sign": {"agree": 3, "disagree": 0}, "on_each_pair's_order": {"agree": 2, "disagree": 0, "too_close_to_tell": 1}}, "r²SCAN against r²SCAN+rVV10": {"on_each_member's_sign": {"agree": 3, "disagree": 0}, "on_each_pair's_order": {"agree": 2, "disagree": 0, "too_close_to_tell": 1}, "mean_difference": -6.27, "mean_absolute_difference_as_percent_of_the_mean_size": 5.6, "mean_absolute_difference_in_changes_between_members_as_percent_of_their_mean_size": 12.1}, "PBEsol against r²SCAN+rVV10": {"on_each_member's_sign": {"agree": 3, "disagree": 0}, "on_each_pair's_order": {"agree": 2, "disagree": 0, "too_close_to_tell": 1}, "mean_difference": -7.67, "mean_absolute_difference_as_percent_of_the_mean_size": 6.9, "mean_absolute_difference_in_changes_between_members_as_percent_of_their_mean_size": 4.3}, "LDA against r²SCAN+rVV10": {"on_each_member's_sign": {"agree": 3, "disagree": 0}, "on_each_pair's_order": {"agree": 2, "disagree": 0, "too_close_to_tell": 1}, "mean_difference": -0.467, "mean_absolute_difference_as_percent_of_the_mean_size": 0.4, "mean_absolute_difference_in_changes_between_members_as_percent_of_their_mean_size": 6.4}, "HSE06 against r²SCAN+rVV10": {"on_each_member's_sign": {"agree": 3, "disagree": 0}, "on_each_pair's_order": {"agree": 2, "disagree": 0, "too_close_to_tell": 1}, "mean_difference": -9.03, "mean_absolute_difference_as_percent_of_the_mean_size": 8.1, "mean_absolute_difference_in_changes_between_members_as_percent_of_their_mean_size": 20.0}}}, {"quantity": "the polarisation that reverses by the layered hexagonal structure, in μC/cm²", "methods_and_checks": ["DFT, from structures that the learned potential PET-MAD proposed. Each semilocal functional has its own relaxations, and any other method is a single point on those of r²SCAN+rVV10. A film is a bulk cell, strained from its own composition's stress-free wurtzite phase. The nearest checks against measurements follow, for r²SCAN+rVV10. The polarisation, against the remanent one of AlScN, AlBN, AlYN, AlGdN, GaScN and ZnMgO films: 7% off on 15 values (mark 10%); the changes are 37% off; 6 of 6 go the right way. This met our marks."], "members": [{"member": "Mg", "r²SCAN+rVV10": 139.5, "r²SCAN": 138.7, "PBEsol": 139.2, "LDA": 142.1}, {"member": "Ca", "r²SCAN+rVV10": 136.1, "r²SCAN": 135.4, "PBEsol": 135.8, "LDA": 138.6}, {"member": "Zn", "r²SCAN+rVV10": 140.4, "r²SCAN": 139.6, "PBEsol": 140.1, "LDA": 143.2}], "agreement": {"margin": 0.3, "all methods": {"on_each_member's_sign": {"agree": 3, "disagree": 0}, "on_each_pair's_order": {"agree": 3, "disagree": 0}}, "r²SCAN against r²SCAN+rVV10": {"on_each_member's_sign": {"agree": 3, "disagree": 0}, "on_each_pair's_order": {"agree": 3, "disagree": 0}, "mean_difference": -0.767, "mean_absolute_difference_as_percent_of_the_mean_size": 0.6, "mean_absolute_difference_in_changes_between_members_as_percent_of_their_mean_size": 2.3}, "PBEsol against r²SCAN+rVV10": {"on_each_member's_sign": {"agree": 3, "disagree": 0}, "on_each_pair's_order": {"agree": 3, "disagree": 0}, "mean_difference": -0.3, "mean_absolute_difference_as_percent_of_the_mean_size": 0.2, "mean_absolute_difference_in_changes_between_members_as_percent_of_their_mean_size": 0.0}, "LDA against r²SCAN+rVV10": {"on_each_member's_sign": {"agree": 3, "disagree": 0}, "on_each_pair's_order": {"agree": 3, "disagree": 0}, "mean_difference": 2.63, "mean_absolute_difference_as_percent_of_the_mean_size": 1.9, "mean_absolute_difference_in_changes_between_members_as_percent_of_their_mean_size": 7.0}}}]}